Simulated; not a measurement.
{"formula": "Y2AgGe", "space_group": "P2_1/m", "property": "orbital make-up of the electronic states", "method": {"name": "r²SCAN, with Löwdin's projections of the states", "program": "our DFT code", "known_error": "In our tests on 61 crystals, our DFT code and VASP agreed within 0.05 eV on a centre and 1 point on a share nine times in ten, but another choice of orbitals often changes a share by 10 to 60% of itself, and typically moves a centre by 0.1 eV, or by 0.3 for an early metal's d and 0.7 for a metal's p."}, "notes": ["Our DFT code projects the states on free atoms' orbitals, made orthogonal by Löwdin's method, and our own script averages over energy, so counts and shares are approximate.", "A shell's centre is the mean energy of the middle 80% of its filled states, over all its element's atoms, and its marks are the means around their 10% and 90% points. Its count includes its share of the bonds, so a formally empty shell has one too.", "Energies are from the Fermi level, and states are counted down to −12 eV, or −17 for Y 4d, Ge 4s and Ge 4p. A shell may have gaps between its marks, so its centre is a mean and needn't be a level. Weight in a distant band can pull a mark far out, and the centre too.", "Densities of states are of both spins, and are converged to about 5%, except beside narrow peaks and in dips. Those at the Fermi level are averaged over about 0.1 eV, so beside a steep edge they take in its tail.", "The rest of the states lies in shells that aren't named, such as most elements' outer s, or in no orbital, as between the atoms. Most metals' empty p shells aren't projected on, so their neighbours' counts and shares take in part of that weight.", "The d shell of Y is wide enough to take in part of the neighbours' states, so its weight in the filled states and at the Fermi level can be too high."], "caution": "The crystal's structure or ground state is in some doubt; see the notes after the results.", "values": {"filled_shells": {"Y 4d": {"electrons_per_atom": 2.0, "centre_eV": -2.03, "lower_mark_eV": -6.2, "upper_mark_eV": -0.3}, "Ag 4d": {"electrons_per_atom": 9.7, "centre_eV": -5.52, "lower_mark_eV": -5.7, "upper_mark_eV": -5.1}, "Ge 4s": {"electrons_per_atom": 1.4, "centre_eV": -8.66, "lower_mark_eV": -9.2, "upper_mark_eV": -5.1}, "Ge 4p": {"electrons_per_atom": 3.4, "centre_eV": -2.28, "lower_mark_eV": -4.8, "upper_mark_eV": -1.0}}, "states_at_the_fermi_level_per_eV_per_atom": 0.55, "mean_states_per_eV_per_atom_in_ranges_from_the_fermi_level": {"−1.5 to 0 eV": 0.57, "−0.3 to 0 eV": 0.4, "0 to 0.3 eV": 0.67, "0 to 1.5 eV": 0.73}, "shares_at_the_fermi_level_percent": {"Y 4d": 78, "Ge 4p": 6, "Ag 4d": 3, "Ge 4s": 1, "the rest": 13}, "states_at_the_fermi_level_per_eV_per_atom_of_its_element": {"Y 4d": 0.85, "Ag 4d": 0.056, "Ge 4s": 0.013, "Ge 4p": 0.12}}, "structure": {"cell": {"a": 5.99, "b": 4.359, "c": 7.805, "beta": 109.59}, "sites": [["Y", "2e", 0.2026, 0.25, 0.4239], ["Y", "2e", 0.2167, 0.25, 0.9311], ["Ag", "2e", 0.6502, 0.25, 0.7829], ["Ge", "2e", 0.6634, 0.25, 0.2919]], "relaxed_in": "r²SCAN", "starting_structure": "a calculated one from the Alexandria database"}, "ground_state": {"method": "r²SCAN", "program": "our DFT code", "energy_above_hull_meV_per_atom": 64, "magnetic_order": "ferromagnetic", "kind_of_order_is_decided_in_this_method": false}, "notes_on_the_results": {"notes": ["Within 1.5 eV of the Fermi level the density of states, per eV and atom and averaged over about 0.1 eV, is highest (0.96) at −1.45 eV. It stays above half of that from −2.33 to −0.73 eV, which reaches beyond those 1.5 eV. Within 1.5 eV of the Fermi level it is lowest (0.36) at −0.60 eV.", "The remaining notes are on the crystal's structure and ground state.", "DFT often gives a metal weak moments that the real one lacks, so this one's may not be real."]}, "run_times": {"this_property": ["Our DFT code, r²SCAN single point with density of states (8 atoms, 280 k-points, 1,620-point k-mesh for the density of states, spin-polarised): 55 s on 16 vCPUs (AMD EPYC)."]}}